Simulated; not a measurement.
{"material": "amorphous Si₀.₅Ti₀.₅O₁.₂₂N₀.₅₂ on GaN", "family": "amorphous insulators on GaN and silicon carbide", "design": {"channel": "GaN", "host": "Ti", "guest": "Si", "share": 0.5, "nitrogen": 0.3}, "what": "one periodic stack of amorphous Si₀.₅Ti₀.₅O₁.₂₂N₀.₅₂ and GaN(0001), with two interfaces", "formula": "Ga120Ti22H18N146O58Si22", "method": "Quenched from the melt with the learned potential PET-MAD, and partly relaxed in r²SCAN with the channel's inner planes held. The barriers use this stack's line-up, HSE06 edges for the channel, and dielectric-dependent PBE0 edges for the vibrating glass. The channel is two mirrored halves, whose backs are capped with hydrogen and face each other across a gap.", "check_against_measurements": {"summary": "Barriers for holes were compared with 18 photoemission values from three groups, mostly of simple oxides on GaN. A change of insulator within one group's values was 0.63 eV off, against 1.03 eV for predicting no change, but among the metal oxides alone it was hardly better than predicting no change. Barriers for electrons failed the same check (1.6 eV off, no better than no change), and oxynitrides, the interface's own dipole and the other properties are unchecked.", "properties": {"barrier for holes": {"bar": "missed, with an error in a change of 0.63 eV, where 0.5 was allowed and predicting no change gives 1.03", "least_change_taken_as_resolved": "0.65 eV"}}, "failed": {"barrier for electrons": "an error in a change of 1.63 eV, against a bar of 0.50 and 1.60 for predicting no change"}}, "known_limit": "Against 12 measured cases on GaN and SiC, ten of this method's conduction edges were within about 0.8 eV, as often high as low. MgO's was about 3 eV too low, and that of an oxide of Al and Ti 1.5 eV too high. So a change in the barrier for electrons between insulators was no better than predicting none.", "caveats": ["By our own rule, a cell is partly crystallised if its cations' strongest Bragg peak is over half a perfect crystal's. Glassy ones have 0.15 to 0.4 of it, and some lie between.", "The hybrid's gaps of these glasses can miss those of real films by about 2 eV either way. Silica's is 9.9 eV against a measured 8.9 (Afanas'ev and Stesmans, 2000), and MgO's barriers on GaN are 2.3 eV for holes and 0.1 for electrons, against a measured 1.2 and 2.8 (Supardan and colleagues, 2019)."], "against_photoemission": "This very pair wasn't compared. In the check's SiO₂ on GaN, the barrier for holes is within 0.1 eV of the median of 2 series of measurements (whose values span 1.2 eV). In the check's TiO₂ on GaN, the insulator's conduction edge over the channel's valence edge is 0.53 eV above one group's measured value, and the barrier for holes is 0.34 eV above one group's measured value. Nitrogen moves the valence edge, and this design may miss by another amount.", "quench_ps": 13.8, "partly_crystallised": false, "strongest_bragg_peak_of_the_cations": 0.182, "barriers_ev": {"electrons": 1.83, "holes": -0.411}, "r2scan_gap_at_one_k_point_ev": 0.303, "largest_force_left_ev_angstrom": 0.113, "structure_from_learned_potential": {"lattice_angstrom": [[9.567, 5.524, 0.0], [-9.567, 5.524, 0.0], [0.0, 0.0, 45.974]], "sites_fractional": [["Ga", 0.9994, 0.5128, 0.6096], ["Ga", 0.1663, 0.838, 0.6093], ["Ga", 0.9937, 0.9964, 0.6087], ["Ga", 0.165, 0.3349, 0.6134], ["Ga", 0.3355, 0.6752, 0.6091], ["Ga", 0.3358, 0.1677, 0.6083], ["Ga", 0.4974, 0.4991, 0.611], ["Ga", 0.6653, 0.835, 0.6074], ["Ga", 0.5003, 0.0058, 0.6104], ["Ga", 0.6683, 0.3398, 0.6123], ["Ga", 0.8295, 0.6656, 0.6095], ["Ga", 0.8329, 0.1729, 0.6039], ["N", 0.1686, 0.6718, 0.5958], ["N", 0.3353, 0.0025, 0.5949], ["N", 0.1633, 0.1683, 0.5978], ["N", 0.3298, 0.5011, 0.5985], ["N", 0.5024, 0.84, 0.5948], ["N", 0.503, 0.3374, 0.596], ["N", 0.6617, 0.6668, 0.5959], ["N", 0.8312, 0.0048, 0.5954], ["N", 0.6668, 0.1734, 0.5964], ["N", 0.8292, 0.5014, 0.595], ["N", 0.9962, 0.8302, 0.595], ["N", 0.0028, 0.3409, 0.5983], ["Ga", 0.1671, 0.6678, 0.5535], ["Ga", 0.3337, 0.0001, 0.5531], ["Ga", 0.1666, 0.1674, 0.5542], ["Ga", 0.3333, 0.5001, 0.5545], ["Ga", 0.5, 0.8344, 0.553], ["Ga", 0.5014, 0.3345, 0.5538], ["Ga", 0.666, 0.6658, 0.5534], ["Ga", 0.8331, 0.9995, 0.5524], ["Ga", 0.6647, 0.1676, 0.5532], ["Ga", 0.832, 0.4998, 0.5534], ["Ga", 0.9996, 0.8319, 0.5531], ["Ga", 0.0027, 0.3362, 0.5536], ["N", 0.0, 0.5, 0.5399], ["N", 0.1667, 0.8333, 0.5399], ["N", 0.0, 0.0, 0.5399], ["N", 0.1667, 0.3333, 0.5399], ["N", 0.3333, 0.6667, 0.5399], ["N", 0.3333, 0.1667, 0.5399], ["N", 0.5, 0.5, 0.5399], ["N", 0.6667, 0.8333, 0.5399], ["N", 0.5, 0.0, 0.5399], ["N", 0.6667, 0.3333, 0.5399], ["N", 0.8333, 0.6667, 0.5399], ["N", 0.8333, 0.1667, 0.5399], ["Ga", 0.0, 0.5, 0.4973], ["Ga", 0.1667, 0.8333, 0.4973], ["Ga", 0.0, 0.0, 0.4973], ["Ga", 0.1667, 0.3333, 0.4973], ["Ga", 0.3333, 0.6667, 0.4973], ["Ga", 0.3333, 0.1667, 0.4973], ["Ga", 0.5, 0.5, 0.4973], ["Ga", 0.6667, 0.8333, 0.4973], ["Ga", 0.5, 0.0, 0.4973], ["Ga", 0.6667, 0.3333, 0.4973], ["Ga", 0.8333, 0.6667, 0.4973], ["Ga", 0.8333, 0.1667, 0.4973], ["N", 0.1667, 0.6667, 0.4834], ["N", 0.3333, 1.0, 0.4834], ["N", 0.1667, 0.1667, 0.4834], ["N", 0.3333, 0.5, 0.4834], ["N", 0.5, 0.8333, 0.4834], ["N", 0.5, 0.3333, 0.4834], ["N", 0.6667, 0.6667, 0.4834], ["N", 0.8333, 1.0, 0.4834], ["N", 0.6667, 0.1667, 0.4834], ["N", 0.8333, 0.5, 0.4834], ["N", 0.0, 0.8333, 0.4834], ["N", 1.0, 0.3333, 0.4834], ["Ga", 0.1667, 0.6667, 0.4408], ["Ga", 0.3333, 1.0, 0.4408], ["Ga", 0.1667, 0.1667, 0.4408], ["Ga", 0.3333, 0.5, 0.4408], ["Ga", 0.5, 0.8333, 0.4408], ["Ga", 0.5, 0.3333, 0.4408], ["Ga", 0.6667, 0.6667, 0.4408], ["Ga", 0.8333, 1.0, 0.4408], ["Ga", 0.6667, 0.1667, 0.4408], ["Ga", 0.8333, 0.5, 0.4408], ["Ga", 0.0, 0.8333, 0.4408], ["Ga", 1.0, 0.3333, 0.4408], ["N", 0.0, 0.5, 0.4269], ["N", 0.1667, 0.8333, 0.4269], ["N", 0.0, 0.0, 0.4269], ["N", 0.1667, 0.3333, 0.4269], ["N", 0.3333, 0.6667, 0.4269], ["N", 0.3333, 0.1667, 0.4269], ["N", 0.5, 0.5, 0.4269], ["N", 0.6667, 0.8333, 0.4269], ["N", 0.5, 0.0, 0.4269], ["N", 0.6667, 0.3333, 0.4269], ["N", 0.8333, 0.6667, 0.4269], ["N", 0.8333, 0.1667, 0.4269], ["Ga", 0.0, 0.5, 0.3843], ["Ga", 0.1667, 0.8333, 0.3843], ["Ga", 0.0, 0.0, 0.3843], ["Ga", 0.1667, 0.3333, 0.3843], ["Ga", 0.3333, 0.6667, 0.3843], ["Ga", 0.3333, 0.1667, 0.3843], ["Ga", 0.5, 0.5, 0.3843], ["Ga", 0.6667, 0.8333, 0.3843], ["Ga", 0.5, 0.0, 0.3843], ["Ga", 0.6667, 0.3333, 0.3843], ["Ga", 0.8333, 0.6667, 0.3843], ["Ga", 0.8333, 0.1667, 0.3843], ["N", 0.1667, 0.6667, 0.3704], ["N", 0.3333, 1.0, 0.3704], ["N", 0.1667, 0.1667, 0.3704], ["N", 0.3333, 0.5, 0.3704], ["N", 0.5, 0.8333, 0.3704], ["N", 0.5, 0.3333, 0.3704], ["N", 0.6667, 0.6667, 0.3704], ["N", 0.8333, 1.0, 0.3704], ["N", 0.6667, 0.1667, 0.3704], ["N", 0.8333, 0.5, 0.3704], ["N", 0.0, 0.8333, 0.3704], ["N", 1.0, 0.3333, 0.3704], ["H", 0.3333, 1.0, 0.3482], ["H", 0.1667, 0.1667, 0.3482], ["H", 0.3333, 0.5, 0.3482], ["H", 0.5, 0.8333, 0.3482], ["H", 0.6667, 0.6667, 0.3482], ["H", 0.6667, 0.1667, 0.3482], ["H", 0.8333, 0.5, 0.3482], ["H", 0.0, 0.8333, 0.3482], ["H", 1.0, 0.3333, 0.3482], ["Ga", 0.9958, 0.503, 0.0043], ["Ga", 0.1688, 0.8353, 0.001], ["Ga", 0.9957, 0.005, 0.9957], ["Ga", 0.1608, 0.3349, 0.9982], ["Ga", 0.3295, 0.6629, 0.9983], ["Ga", 0.3286, 0.1626, 0.997], ["Ga", 0.5078, 0.4954, 0.9991], ["Ga", 0.6557, 0.8247, 0.0012], ["Ga", 0.4965, 0.9987, 0.0016], ["Ga", 0.6617, 0.3321, 0.001], ["Ga", 0.8359, 0.676, 0.9997], ["Ga", 0.828, 0.1648, 0.0022], ["N", 0.1683, 0.6673, 0.015], ["N", 0.332, 0.0021, 0.0149], ["N", 0.1637, 0.1688, 0.0116], ["N", 0.336, 0.4981, 0.0112], ["N", 0.4917, 0.8288, 0.0139], ["N", 0.4927, 0.3241, 0.0141], ["N", 0.667, 0.6658, 0.0154], ["N", 0.826, 0.9951, 0.0127], ["N", 0.6648, 0.1674, 0.0147], ["N", 0.8271, 0.5022, 0.0137], ["N", 0.004, 0.8431, 0.0134], ["N", 0.9936, 0.3325, 0.0152], ["Ga", 0.1686, 0.6681, 0.0571], ["Ga", 0.3331, 0.0012, 0.0567], ["Ga", 0.1666, 0.1665, 0.055], ["Ga", 0.334, 0.4997, 0.0553], ["Ga", 0.4985, 0.8322, 0.0566], ["Ga", 0.498, 0.3314, 0.0564], ["Ga", 0.6669, 0.6662, 0.057], ["Ga", 0.8331, 0.9986, 0.0561], ["Ga", 0.6665, 0.1669, 0.0572], ["Ga", 0.8318, 0.5006, 0.0568], ["Ga", 0.001, 0.8356, 0.056], ["Ga", 0.9999, 0.3329, 0.0573], ["N", 0.0, 0.5, 0.0704], ["N", 0.1667, 0.8333, 0.0704], ["N", 0.0, 0.0, 0.0704], ["N", 0.1667, 0.3333, 0.0704], ["N", 0.3333, 0.6667, 0.0704], ["N", 0.3333, 0.1667, 0.0704], ["N", 0.5, 0.5, 0.0704], ["N", 0.6667, 0.8333, 0.0704], ["N", 0.5, 0.0, 0.0704], ["N", 0.6667, 0.3333, 0.0704], ["N", 0.8333, 0.6667, 0.0704], ["N", 0.8333, 0.1667, 0.0704], ["Ga", 0.0, 0.5, 0.113], ["Ga", 0.1667, 0.8333, 0.113], ["Ga", 0.0, 0.0, 0.113], ["Ga", 0.1667, 0.3333, 0.113], ["Ga", 0.3333, 0.6667, 0.113], ["Ga", 0.3333, 0.1667, 0.113], ["Ga", 0.5, 0.5, 0.113], ["Ga", 0.6667, 0.8333, 0.113], ["Ga", 0.5, 0.0, 0.113], ["Ga", 0.6667, 0.3333, 0.113], ["Ga", 0.8333, 0.6667, 0.113], ["Ga", 0.8333, 0.1667, 0.113], ["N", 0.1667, 0.6667, 0.1269], ["N", 0.3333, 1.0, 0.1269], ["N", 0.1667, 0.1667, 0.1269], ["N", 0.3333, 0.5, 0.1269], ["N", 0.5, 0.8333, 0.1269], ["N", 0.5, 0.3333, 0.1269], ["N", 0.6667, 0.6667, 0.1269], ["N", 0.8333, 1.0, 0.1269], ["N", 0.6667, 0.1667, 0.1269], ["N", 0.8333, 0.5, 0.1269], ["N", 0.0, 0.8333, 0.1269], ["N", 1.0, 0.3333, 0.1269], ["Ga", 0.1667, 0.6667, 0.1695], ["Ga", 0.3333, 1.0, 0.1695], ["Ga", 0.1667, 0.1667, 0.1695], ["Ga", 0.3333, 0.5, 0.1695], ["Ga", 0.5, 0.8333, 0.1695], ["Ga", 0.5, 0.3333, 0.1695], ["Ga", 0.6667, 0.6667, 0.1695], ["Ga", 0.8333, 1.0, 0.1695], ["Ga", 0.6667, 0.1667, 0.1695], ["Ga", 0.8333, 0.5, 0.1695], ["Ga", 0.0, 0.8333, 0.1695], ["Ga", 1.0, 0.3333, 0.1695], ["N", 0.0, 0.5, 0.1834], ["N", 0.1667, 0.8333, 0.1834], ["N", 0.0, 0.0, 0.1834], ["N", 0.1667, 0.3333, 0.1834], ["N", 0.3333, 0.6667, 0.1834], ["N", 0.3333, 0.1667, 0.1834], ["N", 0.5, 0.5, 0.1834], ["N", 0.6667, 0.8333, 0.1834], ["N", 0.5, 0.0, 0.1834], ["N", 0.6667, 0.3333, 0.1834], ["N", 0.8333, 0.6667, 0.1834], ["N", 0.8333, 0.1667, 0.1834], ["Ga", 0.0, 0.5, 0.226], ["Ga", 0.1667, 0.8333, 0.226], ["Ga", 0.0, 0.0, 0.226], ["Ga", 0.1667, 0.3333, 0.226], ["Ga", 0.3333, 0.6667, 0.226], ["Ga", 0.3333, 0.1667, 0.226], ["Ga", 0.5, 0.5, 0.226], ["Ga", 0.6667, 0.8333, 0.226], ["Ga", 0.5, 0.0, 0.226], ["Ga", 0.6667, 0.3333, 0.226], ["Ga", 0.8333, 0.6667, 0.226], ["Ga", 0.8333, 0.1667, 0.226], ["N", 0.1667, 0.6667, 0.2399], ["N", 0.3333, 1.0, 0.2399], ["N", 0.1667, 0.1667, 0.2399], ["N", 0.3333, 0.5, 0.2399], ["N", 0.5, 0.8333, 0.2399], ["N", 0.5, 0.3333, 0.2399], ["N", 0.6667, 0.6667, 0.2399], ["N", 0.8333, 1.0, 0.2399], ["N", 0.6667, 0.1667, 0.2399], ["N", 0.8333, 0.5, 0.2399], ["N", 0.0, 0.8333, 0.2399], ["N", 1.0, 0.3333, 0.2399], ["H", 0.3333, 1.0, 0.2621], ["H", 0.1667, 0.1667, 0.2621], ["H", 0.3333, 0.5, 0.2621], ["H", 0.5, 0.8333, 0.2621], ["H", 0.6667, 0.6667, 0.2621], ["H", 0.6667, 0.1667, 0.2621], ["H", 0.8333, 0.5, 0.2621], ["H", 0.0, 0.8333, 0.2621], ["H", 1.0, 0.3333, 0.2621], ["Si", 0.9762, 0.1952, 0.9448], ["Si", 0.1816, 0.9048, 0.8922], ["O", 0.6819, 0.7628, 0.8202], ["O", 0.7718, 0.8846, 0.7077], ["O", 0.0722, 0.0825, 0.7424], ["N", 0.7799, 0.5265, 0.7599], ["O", 0.6599, 0.5644, 0.8634], ["O", 0.2133, 0.7438, 0.7032], ["O", 0.4134, 0.4302, 0.8647], ["O", 0.6675, 0.2925, 0.9575], ["Si", 0.1252, 0.5048, 0.9479], ["Ti", 0.9599, 0.6611, 0.9386], ["N", 0.6864, 0.0135, 0.8618], ["Ti", 0.6808, 0.6649, 0.9455], ["N", 0.7709, 0.1664, 0.7609], ["O", 0.6508, 0.8301, 0.6493], ["Ti", 0.3345, 0.1843, 0.9165], ["O", 0.052, 0.492, 0.9159], ["O", 0.1515, 0.0824, 0.6826], ["O", 0.0186, 0.5499, 0.9643], ["O", 0.5022, 0.3206, 0.6926], ["Si", 0.2931, 0.0329, 0.7897], ["N", 0.1695, 0.8905, 0.8552], ["N", 0.4347, 0.9404, 0.8446], ["O", 0.749, 0.7564, 0.7567], ["O", 0.1677, 0.3285, 0.6564], ["N", 0.1968, 0.3656, 0.7603], ["Ti", 0.2708, 0.249, 0.7478], ["O", 0.8556, 0.199, 0.8196], ["O", 0.2066, 0.845, 0.9612], ["N", 0.5937, 0.4885, 0.9633], ["Si", 0.6068, 0.4274, 0.7729], ["O", 0.4785, 0.4642, 0.6519], ["N", 0.9845, 0.4686, 0.7566], ["O", 0.5098, 0.695, 0.7365], ["N", 0.5195, 0.0023, 0.6516], ["O", 0.613, 0.2877, 0.7622], ["Si", 0.0248, 0.3726, 0.8913], ["N", 0.9434, 0.9309, 0.6468], ["N", 0.5564, 0.6154, 0.9123], ["Ti", 0.0196, 0.6892, 0.7098], ["Ti", 0.8038, 0.7974, 0.6712], ["O", 0.9847, 0.0653, 0.9577], ["O", 0.1539, 0.215, 0.8547], ["N", 0.2074, 0.6629, 0.8377], ["O", 0.9794, 0.5615, 0.6467], ["Ti", 0.5769, 0.8771, 0.8357], ["O", 0.4854, 0.8386, 0.6943], ["O", 0.4159, 0.5446, 0.8036], ["Si", 0.2489, 0.3447, 0.8756], ["O", 0.2782, 0.3042, 0.7098], ["O", 0.6108, 0.4751, 0.8065], ["N", 0.6948, 0.3555, 0.6541], ["Ti", 0.3173, 0.2772, 0.6736], ["N", 0.8765, 0.7388, 0.9595], ["O", 0.8079, 0.1599, 0.9578], ["Ti", 0.4632, 0.7171, 0.9245], ["O", 0.6376, 0.1407, 0.9106], ["Ti", 0.5931, 0.1142, 0.7512], ["Si", 0.6522, 0.1372, 0.945], ["Si", 0.2535, 0.8281, 0.8338], ["O", 0.3679, 0.7295, 0.6478], ["O", 0.6516, 0.2223, 0.8434], ["Si", 0.0481, 0.3132, 0.6823], ["O", 0.166, 0.0457, 0.8942], ["O", 0.5969, 0.7515, 0.9635], ["N", 0.5264, 0.3433, 0.9086], ["Si", 0.6693, 0.7406, 0.7269], ["O", 0.7652, 0.6399, 0.6487], ["N", 0.6586, 0.1994, 0.7124], ["Ti", 0.3827, 0.5278, 0.7669], ["Ti", 0.6269, 0.4803, 0.6748], ["N", 0.3316, 0.1335, 0.9554], ["O", 0.9261, 0.3243, 0.6642], ["O", 0.8826, 0.0118, 0.7892], ["O", 0.0411, 0.7478, 0.7459], ["N", 0.5024, 0.01, 0.9607], ["N", 0.9734, 0.8243, 0.6935], ["Ti", 0.9549, 0.6257, 0.7756], ["Si", 0.5225, 0.8518, 0.6602], ["O", 0.0566, 0.7681, 0.908], ["N", 0.1782, 0.8776, 0.6493], ["Ti", 0.8217, 0.8265, 0.7929], ["Si", 0.7932, 0.0944, 0.7918], ["Si", 0.0791, 0.9317, 0.6661], ["O", 0.1056, 0.4268, 0.7084], ["O", 0.7846, 0.5239, 0.9243], ["Si", 0.6346, 0.4015, 0.9379], ["O", 0.2405, 0.8693, 0.7987], ["N", 0.8646, 0.5007, 0.7011], ["Si", 0.2947, 0.6322, 0.8633], ["O", 0.2896, 0.6254, 0.9554], ["O", 0.3619, 0.1813, 0.6474], ["Ti", 0.2033, 0.08, 0.8484], ["N", 0.1872, 0.4557, 0.8747], ["O", 0.5985, 0.8965, 0.9182], ["N", 0.1012, 0.3491, 0.9596], ["N", 0.4595, 0.4124, 0.7569], ["Ti", 0.9854, 0.02, 0.7113], ["O", 0.3739, 0.033, 0.6949], ["O", 0.9296, 0.7506, 0.7992], ["O", 0.8927, 0.3186, 0.8698], ["Ti", 0.558, 0.5737, 0.8319], ["Si", 0.4899, 0.1145, 0.8363], ["Ti", 0.804, 0.3801, 0.74], ["Si", 0.7767, 0.1873, 0.8506], ["Ti", 0.5165, 0.9572, 0.8921], ["O", 0.4506, 0.9214, 0.7487], ["Si", 0.3437, 0.9831, 0.9476], ["O", 0.1954, 0.0754, 0.8085], ["O", 0.9669, 0.1579, 0.6947], ["O", 0.4581, 0.6798, 0.8493], ["Ti", 0.317, 0.8826, 0.674], ["Ti", 0.3827, 0.7704, 0.7287], ["O", 0.3931, 0.1673, 0.8526], ["Si", 0.8671, 0.4353, 0.6677], ["O", 0.4574, 0.1155, 0.8014], ["O", 0.3069, 0.0975, 0.7576], ["N", 0.368, 0.7396, 0.8939], ["O", 0.6638, 0.6325, 0.7009], ["Si", 0.5455, 0.4878, 0.8893], ["O", 0.2607, 0.6129, 0.75], ["O", 0.2639, 0.3014, 0.9086], ["N", 0.3451, 0.9803, 0.9097], ["Si", 0.1225, 0.453, 0.7447], ["O", 0.6332, 0.9678, 0.8004], ["O", 0.9796, 0.2267, 0.9101], ["Ti", 0.552, 0.1746, 0.6815]]}, "structure_after_r2scan": {"lattice_angstrom": [[9.567, 5.524, 0.0], [-9.567, 5.524, 0.0], [0.0, 0.0, 45.974]], "sites_fractional": [["Ga", 0.0008, 0.5097, 0.6102], ["Ga", 0.1671, 0.8352, 0.6099], ["Ga", 0.9947, 0.9931, 0.6099], ["Ga", 0.1655, 0.3313, 0.6139], ["Ga", 0.3365, 0.6715, 0.6096], ["Ga", 0.3375, 0.1649, 0.6092], ["Ga", 0.498, 0.496, 0.6117], ["Ga", 0.6665, 0.8321, 0.608], ["Ga", 0.5005, 0.0016, 0.6111], ["Ga", 0.6695, 0.3369, 0.6129], ["Ga", 0.8299, 0.6627, 0.6099], ["Ga", 0.8336, 0.1706, 0.6056], ["N", 0.1699, 0.6693, 0.5961], ["N", 0.336, 0.9996, 0.5951], ["N", 0.1644, 0.1654, 0.5981], ["N", 0.3304, 0.4977, 0.5985], ["N", 0.5033, 0.8366, 0.595], ["N", 0.5042, 0.3352, 0.5962], ["N", 0.6623, 0.664, 0.5961], ["N", 0.8325, 0.0029, 0.596], ["N", 0.6673, 0.1701, 0.5968], ["N", 0.831, 0.499, 0.5954], ["N", 0.9969, 0.8278, 0.5953], ["N", 0.0035, 0.338, 0.5983], ["Ga", 0.1673, 0.6677, 0.5539], ["Ga", 0.3338, 0.9998, 0.5535], ["Ga", 0.1667, 0.1669, 0.5547], ["Ga", 0.3333, 0.4996, 0.5549], ["Ga", 0.5002, 0.8342, 0.5534], ["Ga", 0.5016, 0.3341, 0.5542], ["Ga", 0.6658, 0.6654, 0.5538], ["Ga", 0.8333, 0.9996, 0.553], ["Ga", 0.665, 0.1674, 0.5538], ["Ga", 0.8321, 0.4997, 0.5538], ["Ga", 0.9996, 0.8317, 0.5535], ["Ga", 0.0024, 0.3357, 0.5541], ["N", 0.0, 0.5, 0.5399], ["N", 0.1667, 0.8333, 0.5399], ["N", 0.0, 0.0, 0.5399], ["N", 0.1667, 0.3333, 0.5399], ["N", 0.3333, 0.6667, 0.5399], ["N", 0.3333, 0.1667, 0.5399], ["N", 0.5, 0.5, 0.5399], ["N", 0.6667, 0.8333, 0.5399], ["N", 0.5, 0.0, 0.5399], ["N", 0.6667, 0.3333, 0.5399], ["N", 0.8333, 0.6667, 0.5399], ["N", 0.8333, 0.1667, 0.5399], ["Ga", 0.0, 0.5, 0.4973], ["Ga", 0.1667, 0.8333, 0.4973], ["Ga", 0.0, 0.0, 0.4973], ["Ga", 0.1667, 0.3333, 0.4973], ["Ga", 0.3333, 0.6667, 0.4973], ["Ga", 0.3333, 0.1667, 0.4973], ["Ga", 0.5, 0.5, 0.4973], ["Ga", 0.6667, 0.8333, 0.4973], ["Ga", 0.5, 0.0, 0.4973], ["Ga", 0.6667, 0.3333, 0.4973], ["Ga", 0.8333, 0.6667, 0.4973], ["Ga", 0.8333, 0.1667, 0.4973], ["N", 0.1667, 0.6667, 0.4834], ["N", 0.3333, 1.0, 0.4834], ["N", 0.1667, 0.1667, 0.4834], ["N", 0.3333, 0.5, 0.4834], ["N", 0.5, 0.8333, 0.4834], ["N", 0.5, 0.3333, 0.4834], ["N", 0.6667, 0.6667, 0.4834], ["N", 0.8333, 1.0, 0.4834], ["N", 0.6667, 0.1667, 0.4834], ["N", 0.8333, 0.5, 0.4834], ["N", 0.0, 0.8333, 0.4834], ["N", 1.0, 0.3333, 0.4834], ["Ga", 0.1667, 0.6667, 0.4408], ["Ga", 0.3333, 1.0, 0.4408], ["Ga", 0.1667, 0.1667, 0.4408], ["Ga", 0.3333, 0.5, 0.4408], ["Ga", 0.5, 0.8333, 0.4408], ["Ga", 0.5, 0.3333, 0.4408], ["Ga", 0.6667, 0.6667, 0.4408], ["Ga", 0.8333, 1.0, 0.4408], ["Ga", 0.6667, 0.1667, 0.4408], ["Ga", 0.8333, 0.5, 0.4408], ["Ga", 0.0, 0.8333, 0.4408], ["Ga", 1.0, 0.3333, 0.4408], ["N", 0.0, 0.5, 0.4269], ["N", 0.1667, 0.8333, 0.4269], ["N", 0.0, 0.0, 0.4269], ["N", 0.1667, 0.3333, 0.4269], ["N", 0.3333, 0.6667, 0.4269], ["N", 0.3333, 0.1667, 0.4269], ["N", 0.5, 0.5, 0.4269], ["N", 0.6667, 0.8333, 0.4269], ["N", 0.5, 0.0, 0.4269], ["N", 0.6667, 0.3333, 0.4269], ["N", 0.8333, 0.6667, 0.4269], ["N", 0.8333, 0.1667, 0.4269], ["Ga", 0.0, 0.5, 0.3843], ["Ga", 0.1667, 0.8333, 0.3843], ["Ga", 0.0, 0.0, 0.3843], ["Ga", 0.1667, 0.3333, 0.3843], ["Ga", 0.3333, 0.6667, 0.3843], ["Ga", 0.3333, 0.1667, 0.3843], ["Ga", 0.5, 0.5, 0.3843], ["Ga", 0.6667, 0.8333, 0.3843], ["Ga", 0.5, 0.0, 0.3843], ["Ga", 0.6667, 0.3333, 0.3843], ["Ga", 0.8333, 0.6667, 0.3843], ["Ga", 0.8333, 0.1667, 0.3843], ["N", 0.1667, 0.6667, 0.3704], ["N", 0.3333, 1.0, 0.3704], ["N", 0.1667, 0.1667, 0.3704], ["N", 0.3333, 0.5, 0.3704], ["N", 0.5, 0.8333, 0.3704], ["N", 0.5, 0.3333, 0.3704], ["N", 0.6667, 0.6667, 0.3704], ["N", 0.8333, 1.0, 0.3704], ["N", 0.6667, 0.1667, 0.3704], ["N", 0.8333, 0.5, 0.3704], ["N", 0.0, 0.8333, 0.3704], ["N", 1.0, 0.3333, 0.3704], ["H", 0.3333, 1.0, 0.3482], ["H", 0.1667, 0.1667, 0.3482], ["H", 0.3333, 0.5, 0.3482], ["H", 0.5, 0.8333, 0.3482], ["H", 0.6667, 0.6667, 0.3482], ["H", 0.6667, 0.1667, 0.3482], ["H", 0.8333, 0.5, 0.3482], ["H", 0.0, 0.8333, 0.3482], ["H", 1.0, 0.3333, 0.3482], ["Ga", 0.9986, 0.5034, 0.0039], ["Ga", 0.1719, 0.8363, 0.0011], ["Ga", 0.9982, 0.0054, 0.9961], ["Ga", 0.1635, 0.3361, 0.9982], ["Ga", 0.3319, 0.6642, 0.998], ["Ga", 0.331, 0.1629, 0.9969], ["Ga", 0.511, 0.4965, 0.999], ["Ga", 0.6586, 0.8252, 0.0011], ["Ga", 0.4995, 0.0007, 0.0019], ["Ga", 0.6641, 0.334, 0.0006], ["Ga", 0.8389, 0.677, 0.9997], ["Ga", 0.8304, 0.1659, 0.002], ["N", 0.1705, 0.6676, 0.015], ["N", 0.3345, 0.003, 0.0152], ["N", 0.1664, 0.17, 0.0118], ["N", 0.3387, 0.4996, 0.0113], ["N", 0.4944, 0.8296, 0.0139], ["N", 0.4953, 0.3245, 0.0142], ["N", 0.6697, 0.6666, 0.0156], ["N", 0.8281, 0.9963, 0.0129], ["N", 0.6681, 0.1697, 0.0148], ["N", 0.8303, 0.503, 0.0136], ["N", 0.0075, 0.8443, 0.0136], ["N", 0.9958, 0.3333, 0.0152], ["Ga", 0.1687, 0.6681, 0.0569], ["Ga", 0.3333, 0.0013, 0.0567], ["Ga", 0.167, 0.1668, 0.0549], ["Ga", 0.3344, 0.5, 0.0551], ["Ga", 0.4986, 0.8321, 0.0564], ["Ga", 0.4983, 0.3313, 0.0562], ["Ga", 0.6671, 0.6662, 0.0569], ["Ga", 0.8332, 0.9987, 0.056], ["Ga", 0.6669, 0.1673, 0.057], ["Ga", 0.832, 0.5007, 0.0565], ["Ga", 0.0014, 0.8358, 0.0559], ["Ga", 0.9999, 0.333, 0.0572], ["N", 0.0, 0.5, 0.0704], ["N", 0.1667, 0.8333, 0.0704], ["N", 0.0, 0.0, 0.0704], ["N", 0.1667, 0.3333, 0.0704], ["N", 0.3333, 0.6667, 0.0704], ["N", 0.3333, 0.1667, 0.0704], ["N", 0.5, 0.5, 0.0704], ["N", 0.6667, 0.8333, 0.0704], ["N", 0.5, 0.0, 0.0704], ["N", 0.6667, 0.3333, 0.0704], ["N", 0.8333, 0.6667, 0.0704], ["N", 0.8333, 0.1667, 0.0704], ["Ga", 0.0, 0.5, 0.113], ["Ga", 0.1667, 0.8333, 0.113], ["Ga", 0.0, 0.0, 0.113], ["Ga", 0.1667, 0.3333, 0.113], ["Ga", 0.3333, 0.6667, 0.113], ["Ga", 0.3333, 0.1667, 0.113], ["Ga", 0.5, 0.5, 0.113], ["Ga", 0.6667, 0.8333, 0.113], ["Ga", 0.5, 0.0, 0.113], ["Ga", 0.6667, 0.3333, 0.113], ["Ga", 0.8333, 0.6667, 0.113], ["Ga", 0.8333, 0.1667, 0.113], ["N", 0.1667, 0.6667, 0.1269], ["N", 0.3333, 1.0, 0.1269], ["N", 0.1667, 0.1667, 0.1269], ["N", 0.3333, 0.5, 0.1269], ["N", 0.5, 0.8333, 0.1269], ["N", 0.5, 0.3333, 0.1269], ["N", 0.6667, 0.6667, 0.1269], ["N", 0.8333, 1.0, 0.1269], ["N", 0.6667, 0.1667, 0.1269], ["N", 0.8333, 0.5, 0.1269], ["N", 0.0, 0.8333, 0.1269], ["N", 1.0, 0.3333, 0.1269], ["Ga", 0.1667, 0.6667, 0.1695], ["Ga", 0.3333, 1.0, 0.1695], ["Ga", 0.1667, 0.1667, 0.1695], ["Ga", 0.3333, 0.5, 0.1695], ["Ga", 0.5, 0.8333, 0.1695], ["Ga", 0.5, 0.3333, 0.1695], ["Ga", 0.6667, 0.6667, 0.1695], ["Ga", 0.8333, 1.0, 0.1695], ["Ga", 0.6667, 0.1667, 0.1695], ["Ga", 0.8333, 0.5, 0.1695], ["Ga", 0.0, 0.8333, 0.1695], ["Ga", 1.0, 0.3333, 0.1695], ["N", 0.0, 0.5, 0.1834], ["N", 0.1667, 0.8333, 0.1834], ["N", 0.0, 0.0, 0.1834], ["N", 0.1667, 0.3333, 0.1834], ["N", 0.3333, 0.6667, 0.1834], ["N", 0.3333, 0.1667, 0.1834], ["N", 0.5, 0.5, 0.1834], ["N", 0.6667, 0.8333, 0.1834], ["N", 0.5, 0.0, 0.1834], ["N", 0.6667, 0.3333, 0.1834], ["N", 0.8333, 0.6667, 0.1834], ["N", 0.8333, 0.1667, 0.1834], ["Ga", 0.0, 0.5, 0.226], ["Ga", 0.1667, 0.8333, 0.226], ["Ga", 0.0, 0.0, 0.226], ["Ga", 0.1667, 0.3333, 0.226], ["Ga", 0.3333, 0.6667, 0.226], ["Ga", 0.3333, 0.1667, 0.226], ["Ga", 0.5, 0.5, 0.226], ["Ga", 0.6667, 0.8333, 0.226], ["Ga", 0.5, 0.0, 0.226], ["Ga", 0.6667, 0.3333, 0.226], ["Ga", 0.8333, 0.6667, 0.226], ["Ga", 0.8333, 0.1667, 0.226], ["N", 0.1667, 0.6667, 0.2399], ["N", 0.3333, 1.0, 0.2399], ["N", 0.1667, 0.1667, 0.2399], ["N", 0.3333, 0.5, 0.2399], ["N", 0.5, 0.8333, 0.2399], ["N", 0.5, 0.3333, 0.2399], ["N", 0.6667, 0.6667, 0.2399], ["N", 0.8333, 1.0, 0.2399], ["N", 0.6667, 0.1667, 0.2399], ["N", 0.8333, 0.5, 0.2399], ["N", 0.0, 0.8333, 0.2399], ["N", 1.0, 0.3333, 0.2399], ["H", 0.3333, 1.0, 0.2621], ["H", 0.1667, 0.1667, 0.2621], ["H", 0.3333, 0.5, 0.2621], ["H", 0.5, 0.8333, 0.2621], ["H", 0.6667, 0.6667, 0.2621], ["H", 0.6667, 0.1667, 0.2621], ["H", 0.8333, 0.5, 0.2621], ["H", 0.0, 0.8333, 0.2621], ["H", 1.0, 0.3333, 0.2621], ["Si", 0.9796, 0.1968, 0.9449], ["Si", 0.1876, 0.9057, 0.8922], ["O", 0.6896, 0.7562, 0.8202], ["O", 0.7726, 0.8719, 0.7084], ["O", 0.0739, 0.068, 0.7433], ["N", 0.7827, 0.5121, 0.7614], ["O", 0.6649, 0.5619, 0.8634], ["O", 0.2183, 0.7344, 0.7034], ["O", 0.4174, 0.4264, 0.8648], ["O", 0.6717, 0.2939, 0.9575], ["Si", 0.1287, 0.5059, 0.9474], ["Ti", 0.9636, 0.6622, 0.9384], ["N", 0.6914, 0.007, 0.862], ["Ti", 0.6871, 0.6661, 0.945], ["N", 0.7697, 0.1553, 0.7607], ["O", 0.6545, 0.8234, 0.6496], ["Ti", 0.3364, 0.1842, 0.9166], ["O", 0.0545, 0.4902, 0.9156], ["O", 0.1563, 0.0732, 0.6838], ["O", 0.023, 0.5527, 0.9641], ["O", 0.5026, 0.3116, 0.6927], ["Si", 0.2984, 0.027, 0.7898], ["N", 0.1757, 0.8907, 0.8555], ["N", 0.4389, 0.9371, 0.8459], ["O", 0.749, 0.74, 0.7572], ["O", 0.1657, 0.3172, 0.6566], ["N", 0.1996, 0.3536, 0.7605], ["Ti", 0.2748, 0.2384, 0.7482], ["O", 0.858, 0.1906, 0.819], ["O", 0.214, 0.8454, 0.9619], ["N", 0.5999, 0.4895, 0.964], ["Si", 0.6083, 0.4137, 0.7736], ["O", 0.4778, 0.4569, 0.6521], ["N", 0.9862, 0.4539, 0.7579], ["O", 0.5115, 0.6825, 0.7365], ["N", 0.5204, 0.9934, 0.652], ["O", 0.6152, 0.2751, 0.7625], ["Si", 0.0293, 0.3711, 0.8907], ["N", 0.947, 0.9266, 0.648], ["N", 0.5607, 0.612, 0.9125], ["Ti", 0.0242, 0.6782, 0.7098], ["Ti", 0.8071, 0.788, 0.6719], ["O", 0.9879, 0.0682, 0.9586], ["O", 0.1564, 0.2108, 0.8556], ["N", 0.2092, 0.6598, 0.8384], ["O", 0.983, 0.5504, 0.6478], ["Ti", 0.5803, 0.8721, 0.8357], ["O", 0.4913, 0.8311, 0.6946], ["O", 0.422, 0.5414, 0.8028], ["Si", 0.2533, 0.3425, 0.8757], ["O", 0.2811, 0.2975, 0.7099], ["O", 0.6105, 0.4618, 0.8071], ["N", 0.6968, 0.3473, 0.6546], ["Ti", 0.3153, 0.2654, 0.6743], ["N", 0.8833, 0.7412, 0.96], ["O", 0.8113, 0.1617, 0.9581], ["Ti", 0.4653, 0.7144, 0.9237], ["O", 0.6414, 0.1387, 0.9106], ["Ti", 0.5924, 0.1015, 0.7505], ["Si", 0.6556, 0.1383, 0.9448], ["Si", 0.2579, 0.8246, 0.8342], ["O", 0.3713, 0.7193, 0.6484], ["O", 0.6563, 0.2166, 0.8439], ["Si", 0.0466, 0.3005, 0.6823], ["O", 0.1721, 0.0462, 0.8946], ["O", 0.6053, 0.7515, 0.9637], ["N", 0.5298, 0.3423, 0.909], ["Si", 0.6711, 0.7272, 0.7272], ["O", 0.766, 0.6314, 0.6488], ["N", 0.6567, 0.188, 0.7122], ["Ti", 0.3865, 0.5174, 0.7662], ["Ti", 0.6253, 0.4696, 0.6745], ["N", 0.3349, 0.1329, 0.9557], ["O", 0.9229, 0.3089, 0.6642], ["O", 0.8836, 0.0009, 0.7889], ["O", 0.0447, 0.7346, 0.7459], ["N", 0.5077, 0.0137, 0.9614], ["N", 0.9754, 0.8148, 0.6939], ["Ti", 0.9576, 0.6142, 0.7762], ["Si", 0.5254, 0.8438, 0.6606], ["O", 0.062, 0.7713, 0.9086], ["N", 0.1793, 0.8673, 0.65], ["Ti", 0.827, 0.816, 0.7928], ["Si", 0.7949, 0.0839, 0.7915], ["Si", 0.0816, 0.9238, 0.6666], ["O", 0.1058, 0.4145, 0.7084], ["O", 0.7876, 0.5264, 0.9247], ["Si", 0.6376, 0.4024, 0.9378], ["O", 0.246, 0.8649, 0.7991], ["N", 0.8709, 0.4887, 0.7021], ["Si", 0.2997, 0.6292, 0.8628], ["O", 0.2934, 0.6258, 0.9554], ["O", 0.3662, 0.1715, 0.6479], ["Ti", 0.2085, 0.0792, 0.8479], ["N", 0.1928, 0.454, 0.8751], ["O", 0.5952, 0.8944, 0.92], ["N", 0.1034, 0.3511, 0.96], ["N", 0.4607, 0.3982, 0.7573], ["Ti", 0.9871, 0.0087, 0.7121], ["O", 0.3752, 0.0219, 0.6956], ["O", 0.9348, 0.7388, 0.7998], ["O", 0.8969, 0.3124, 0.8693], ["Ti", 0.5625, 0.5689, 0.8316], ["Si", 0.4943, 0.111, 0.8368], ["Ti", 0.8081, 0.3669, 0.7408], ["Si", 0.781, 0.1804, 0.8501], ["Ti", 0.5183, 0.9551, 0.8919], ["O", 0.4501, 0.9068, 0.7496], ["Si", 0.3486, 0.9834, 0.9475], ["O", 0.2021, 0.0731, 0.8081], ["O", 0.9681, 0.1472, 0.6957], ["O", 0.4636, 0.6756, 0.8494], ["Ti", 0.3199, 0.8743, 0.6743], ["Ti", 0.3838, 0.7587, 0.7286], ["O", 0.3985, 0.1654, 0.8531], ["Si", 0.8682, 0.4239, 0.6683], ["O", 0.4613, 0.1106, 0.8021], ["O", 0.3132, 0.0881, 0.7573], ["N", 0.3717, 0.738, 0.8937], ["O", 0.6674, 0.6209, 0.7012], ["Si", 0.5502, 0.4849, 0.889], ["O", 0.2607, 0.5997, 0.7495], ["O", 0.2684, 0.302, 0.9092], ["N", 0.3498, 0.9783, 0.91], ["Si", 0.1233, 0.4395, 0.7447], ["O", 0.6351, 0.9601, 0.8005], ["O", 0.9837, 0.2271, 0.9104], ["Ti", 0.553, 0.1659, 0.6815]]}, "definitions": "The barrier for holes is the channel's valence edge less the insulator's, and that for electrons is the insulator's conduction edge less the channel's. By our own rule, the glass's valence edge passes over one filled level for every 20 anions, which in oxides usually puts it 0.2 to 0.7 eV under the highest, and with nitrogen can put it further. Its conduction edge passes over up to as many empty levels that are spread over fewer than ten atoms.", "run_times": ["r²SCAN and HSE06 on the channel's crystal (4 atoms): 11 s on 16 vCPUs (Intel Xeon).", "melt, quench and vibrations of the glass with PET-MAD, 6 runs (115 atoms): 1,496 to 3,101 s each on 4 vCPUs (AMD EPYC).", "r²SCAN relaxation of the glass in the DFT code, 6 runs (115 atoms): 349 to 1,073 s each on 16 vCPUs (Intel Xeon).", "levels of the glass in the DFT code, once with HSE06 and twice with dielectric-dependent PBE0, 6 runs (115 atoms): 582 to 804 s each on 16 vCPUs (Intel Xeon).", "melt and quench of the insulator on the channel with PET-MAD, 10 runs (296 atoms): 568 to 1,846 s each on 16 vCPUs (AMD EPYC, Intel Xeon).", "r²SCAN relaxation of the stack in the DFT code, 10 runs (386 atoms): 430 to 943 s each on 16 vCPUs (Intel Xeon)."]}